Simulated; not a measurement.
{"formula": "Na4TlF5", "space_group": "C2/m", "property": "effective masses", "method": {"name": "r²SCAN without spin–orbit coupling or phonons, as the bare bands' conductivity masses, averaged over each edge's carriers at 300 K", "program": "The DFT code and BoltzTraP2 26.3.1", "known_error": "Without spin–orbit coupling, masses in compounds of Tl, Pb, Bi, Po or At can be far off, and in our tests on two lead chalcogenides were about four times the measured ones or more."}, "notes": ["A carrier's mass is the harmonic mean over directions.", "The distance to the next band is the least at one k-point, among the states within 0.1 eV of the edge.", "Spin–orbit coupling on its heavy atoms can change the masses markedly.", "Values are capped at 50 mₑ. A heavier mass is only rough, and the interpolation's noise can make it far too light.", "Coordinates of k are in the reciprocal axes of the conventional cell.", "The remaining notes are on the crystal's structure and ground state.", "Without spin–orbit coupling, the gap in r²SCAN of a halide of Tl or Pb is typically about 10% too narrow.", "With spin–orbit coupling a gap in r²SCAN is usually too narrow, so it needn't be nearer the real one than the gap without."], "values": {"electron_mass_mₑ": 0.63, "electron_masses_by_direction_mₑ": {"along b": 0.21, "at 3° from [10−1]": "over 50", "at 13° from [101]": "over 50"}, "electron_density_of_states_mass_mₑ": 6.0, "effective_density_of_conduction_states_at_300_K_per_cm3": 3.7e+20, "conduction_bottom_at": "zone-boundary point k = (0.5, 0.5, −0.5)", "distance_to_the_next_conduction_band_eV": 3.07, "hole_mass_mₑ": 2.5, "hole_masses_by_direction_mₑ": {"along b": 0.85, "at 2° from [10−1]": "over 50", "at 14° from [101]": "over 50"}, "hole_density_of_states_mass_mₑ": 9.8, "effective_density_of_valence_states_at_300_K_per_cm3": 7.6e+20, "valence_top_at": "zone-boundary point k = (0.5, 0.5, −0.5)", "distance_to_the_next_valence_band_eV": 2.14}, "structure": {"cell": {"a": 11.141, "b": 3.347, "c": 8.666, "beta": 118.48}, "sites": [["Na", "4i", 0.1927, 0, 0.7692], ["Na", "4i", 0.402, 0, 0.5937], ["Tl", "2a", 0, 0, 0], ["F", "2c", 0, 0, 0.5], ["F", "4i", 0.2092, 0, 0.3261], ["F", "4i", 0.3919, 0, 0.1428]], "relaxed_in": "r²SCAN", "starting_structure": "a calculated one from the Alexandria database"}, "ground_state": {"method": "r²SCAN", "program": "dft", "energy_above_hull_meV_per_atom": 61, "magnetic_order": "none"}, "notes_on_the_results": {"notes": ["Electrons, whose edge lies at the zone-boundary point k = (0.5, 0.5, −0.5): 0.21 mₑ along b, 190 at 3° from [10−1] and 490 at 13° from [101], with a harmonic mean of 0.63. Their density-of-states mass, with all bands and valleys, is 5.98 mₑ. At the edge's own wavevector, the next band lies 3.30 eV higher. Among the states within 0.1 eV of the edge, that vertical distance falls to about 3.07 eV.", "Holes, whose edge lies at the zone-boundary point k = (0.5, 0.5, −0.5): 0.85 mₑ along b, 130 at 2° from [10−1] and 250 at 14° from [101], with a harmonic mean of 2.53. Their density-of-states mass, with all bands and valleys, is 9.75 mₑ. At the edge's own wavevector, the next band lies 2.25 eV lower. Among the states within 0.1 eV of the edge, that vertical distance falls to about 2.14 eV."]}, "run_times": {"this_property": ["r²SCAN single point with band energies (10 atoms, 81 k-points, bands at 111 k-points): 14 s on 4 vCPUs (Intel Xeon).", "r²SCAN single point with band energies, 4 runs (10 atoms, 81 k-points): from 6 s (bands at 262 k-points) to 11 s (bands at 320 k-points) on 16 vCPUs (Intel Xeon), summing to 32 s.", "BoltzTraP2, band interpolation and Boltzmann transport (10 atoms, 2 bands, 594 irreducible k-points): 6 s on 4 vCPUs (AMD EPYC).", "Together these used 9.9 vCPU-minutes."]}}